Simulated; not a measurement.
{"formula": "InBi", "space_group": "P4/nmm", "property": "core-level shift in X-ray photoemission", "of": {"line": "Bi 4f", "reference": "bismuth, in space group 166"}, "method": {"name": "r²SCAN without spin–orbit coupling, with a core electron lifted to the Fermi level on one atom in a supercell of 32 atoms, and the valence electrons relaxed (ΔSCF). Our own script subtracts the reference crystal's result", "program": "VASP 6.6.1", "known_error": "In our tests on 43 lines of metals it missed the measured shifts by 0.3 eV on average, and Pd's and Pt's in intermetallics were about 0.6 too high."}, "notes": ["A positive shift is a higher binding energy than the reference's. The initial-state part is from the level's depth in the ground state, and the screening part is positive where the hole is screened less well than in the reference. Satellites, vibrations and surfaces are left out.", "The level's depth is from the crystal's own cell, and the screening part from two runs of the supercell with the same settings, with the hole and without. There the hole's atom is a species of its own, and the others may have softer PAW files.", "The reference was calculated at its measured structure.", "The remaining notes are on the crystal's structure and ground state.", "A real form can lie above another if it is made at high pressure or temperature. DFT can also misrank two forms, as r²SCAN puts rutile above anatase, and hcp Co above bcc."], "caution": "Some of these results are doubtful; see the notes after them.", "values": {"binding_energy_from_the_fermi_level_eV": 156.45, "binding_energy_shift_eV": -0.55, "initial_state_part_eV": -0.3, "screening_part_eV": -0.25, "counted_from": "the Fermi level", "reference_counted_from": "the Fermi level"}, "structure": {"origin_choice": 2, "cell": {"a": 4.863, "c": 5.157}, "sites": [["In", "2a", 0.75, 0.25, 0], ["Bi", "2c", 0.25, 0.25, 0.3667]], "relaxed_in": "r²SCAN+rVV10", "starting_structure": "a measured one from the Crystallography Open Database"}, "ground_state": {"method": "r²SCAN+rVV10", "program": "our DFT code", "energy_above_hull_meV_per_atom": 12, "magnetic_order": "none"}, "notes_on_the_results": {"notes": ["In the supercell of the reference, bismuth, the hole raises the Fermi level by 0.3 eV, so these energies may all be too low by up to that much.", "The remaining notes are on the crystal's structure and ground state.", "Its cell's c ends 8% longer than in the measured structure from which it began, which is beyond the usual error.", "The crystal lies 12 meV per atom above another structure of this formula, one from the Materials Project in space group F-43m.", "Spin–orbit coupling takes the ground state's density of states at the Fermi level from 0.23 to 0.16 per eV per atom."]}, "run_times": {"this_property": ["VASP, r²SCAN ground state with its core levels, 2 runs: 60 s (2 atoms, 15×15×15 k-mesh) and 1.9 min (4 atoms, 1,764 k-points) on 16 vCPUs (AMD EPYC).", "VASP, r²SCAN ΔSCF core-level binding energy from a ground state and a core-hole run, 2 runs (32 atoms, 3×3×3 k-mesh): 2.2 to 3.5 min each on 16 vCPUs.", "Together these used 2.3 vCPU-hours.", "Its runs, timed or not, include those on its reference."]}}